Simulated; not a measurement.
{"formula": "Mg3CdTe4", "space_group": "P-43m", "property": "a dopant's or impurity's charge states, levels and formation energy", "of": {"defect": "Si on Te's site"}, "series": ["Guests on Te's site in Mg3CdTe4 (P-43m)", "Si on Te's site in different crystals"], "results": {"r²SCAN+rVV10": {"method": {"name": "r²SCAN+rVV10 supercell at one k-point, searched from several starting structures in PBEsol, corrected for its size, and set against HSE06's band edges, with the energies of the states that are stable or nearly so from a larger supercell of 96 atoms", "program": "VASP 6.6.1 for the supercells and the alignment of the band edges, and our DFT code for the host's permittivities, gap in HSE06 and competing phases, with our own scripts for the search, the relaxations and the size correction", "known_error": "As it's run here, against 16 measured levels of s and p elements on a site (12 in Si or Ge), this method was 0.09 eV off on average, or 7% of the gap (34% at worst), where guessing mid-gap is 31% off. That passed our mark. It gave no value for 2 more. The tests of the method as it's run here weren't blind: the calculation, and our rules for which values count, were refined after results on those cases had been seen, though nothing was fitted to them. Formation energies were checked only for 8 interstitial 3d metals in Si, and were 0.43 eV (16%) from measured ones on average, and mostly too low.", "formation_energies": "They are VASP's, all shifted by under 0.01 eV, which is our DFT code's difference from it on single points at a charge of 0, each with its own elements. That is because VASP's PAW files here are lighter. At a charge of +4 the shifted energy still lies about 0.10 eV above our DFT code's."}, "values": {"host_band_gap_in_HSE06_eV": 2.75, "stable_charges": [4, 2, 0, -1, -2], "further_charges_may_be_stable": true, "transition_levels": [{"charges": "+4/+2", "above_valence_band_eV": 0.22, "below_conduction_band_eV": 2.54}, {"charges": "+2/0", "above_valence_band_eV": 0.76, "below_conduction_band_eV": 1.99}, {"charges": "0/-1", "above_valence_band_eV": 1.4, "below_conduction_band_eV": 1.35}, {"charges": "-1/-2", "above_valence_band_eV": 2.23, "below_conduction_band_eV": 0.52}], "formation_energy_with_fermi_level_at_valence_band_top_eV": {"+4": 1.32, "+3": 1.69, "+2": 1.75, "+1": 2.66, "0": 3.27, "-1": 4.67, "-2": 6.9}, "formation_energy_with_fermi_level_in_mid_gap_eV": 3.27, "growth_for_these_energies": {"favours_the_defect": "most", "chemical_potentials_from_elements_at_0_K_eV": {"Si": 0.0, "Te": -1.03}, "in_equilibrium_with": ["elemental Cd", "elemental Si", "solid CdTe from the Materials Project"]}, "unpaired_electrons": {"+4": 0, "+2": 0, "0": 2, "-1": 1, "-2": 0}, "capture_of_a_carrier": {"charge_before": -1, "captures": "hole", "zero_phonon_line_eV": 1.4, "relaxation_energy_eV": 0.44, "mean_phonon_energy_meV": 25, "huang_rhys_factor": 17.8, "classical_barrier_to_nonradiative_capture_eV": 0.52, "emission_peak_if_radiative_eV": 0.96, "emission_width_at_300_K_eV": 0.37}}, "bader_charges": {"method": "Bader's partition of r²SCAN+rVV10's density in our DFT code, on VASP's structures and spins, in units of e. They are usually much smaller than formal charges.", "by_the_cell's_charge": {"+4": {"guest": 0.29, "atom_that_it_replaces": -1.36, "nearest_neighbours": [{"element": "Mg", "count": 1, "mean_charge": 1.6, "in_the_perfect_crystal": 1.6}, {"element": "Te", "count": 3, "mean_charge": -1.16, "in_the_perfect_crystal": -1.36}]}, "+2": {"guest": 0.07, "atom_that_it_replaces": -1.36, "nearest_neighbours": [{"element": "Mg", "count": 1, "mean_charge": 1.6, "in_the_perfect_crystal": 1.6}, {"element": "Cd", "count": 1, "mean_charge": 0.29, "in_the_perfect_crystal": 0.62}, {"element": "Te", "count": 2, "mean_charge": -1.22, "in_the_perfect_crystal": -1.36}]}, "0": {"guest": -1.15, "atom_that_it_replaces": -1.36, "nearest_neighbours": [{"element": "Mg", "count": 3, "mean_charge": 1.58, "in_the_perfect_crystal": 1.6}, {"element": "Cd", "count": 1, "mean_charge": 0.47, "in_the_perfect_crystal": 0.62}]}, "−1": {"guest": -1.55, "atom_that_it_replaces": -1.36, "nearest_neighbours": [{"element": "Mg", "count": 3, "mean_charge": 1.57, "in_the_perfect_crystal": 1.6}, {"element": "Cd", "count": 1, "mean_charge": 0.39, "in_the_perfect_crystal": 0.62}]}, "−2": {"guest": -1.91, "atom_that_it_replaces": -1.36, "nearest_neighbours": [{"element": "Mg", "count": 3, "mean_charge": 1.55, "in_the_perfect_crystal": 1.6}, {"element": "Cd", "count": 1, "mean_charge": 0.3, "in_the_perfect_crystal": 0.62}]}}}, "second_code": {"method": "Our DFT code repeated the stable states in r²SCAN+rVV10 as single points on VASP's structures and spins, with its own PAW files and its own energies of the elements. It then searched each for a lower electronic state, with the spin free and the atoms held. The structures, the band edges, any change in a larger supercell and any hydrogen-like estimate are taken from the first calculation, so those aren't checked.", "levels_above_valence_band": {"(+4/+2)": {"VASP_eV": 0.22, "dft_eV": 0.24, "difference_as_percent_of_the_gap": 1.1}, "(+2/0)": {"VASP_eV": 0.76, "dft_eV": 0.78, "difference_as_percent_of_the_gap": 0.8}, "(0/−1)": {"VASP_eV": 1.4, "dft_eV": 1.41, "difference_as_percent_of_the_gap": 0.4}, "(−1/−2)": {"VASP_eV": 2.23, "dft_eV": 2.24, "difference_as_percent_of_the_gap": 0.4}}, "formation_energy_from_the_elements_in_mid_gap": {"VASP_eV": 4.3, "dft_eV": 4.3, "difference_as_percent": -0.1}, "search_by_charge": {"+4": "It found no state more than 0.05 eV lower.", "+2": "It found no state more than 0.05 eV lower.", "0": "It found no state more than 0.05 eV lower.", "−1": "It found no state more than 0.05 eV lower.", "−2": "It found no state more than 0.05 eV lower."}}, "g0w0": {"method": "Our DFT code ran G₀W₀ from r²SCAN, without spin–orbit coupling, on the host's own cell, with a k-mesh of 3×3×3, and on the defect's closed shells, with the supercell's 48 sites and one k-point. A closed shell's quasiparticle gives the level with the atoms held, and our own code corrects that for the cell's size, taking its charge as a point. VASP's energy of the relaxation that follows is added where an electron leaves, and subtracted where one arrives. A level that takes several electrons at once is the mean of its steps. These levels weren't converged in the cell's size or checked against measurements, and a d or f level can depend strongly on the functional from which G₀W₀ starts.", "host's_gap_eV": 3.29, "levels": {"(+4/+2)": {"r²SCAN+rVV10's_level_as_percent_of_HSE06's_gap": 8, "G₀W₀'s_level_above_its_valence_band_eV": 0.4, "as_percent_of_its_gap": 12, "steps": [{"from_charge": 4, "to_charge": 3, "G₀W₀'s_level_with_the_atoms_held_eV": 1.22, "r²SCAN+rVV10's_relaxation_energy_eV": 0.43, "change_in_a_larger_supercell_eV": -0.08}, {"from_charge": 2, "to_charge": 3, "G₀W₀'s_level_with_the_atoms_held_eV": -0.5, "r²SCAN+rVV10's_relaxation_energy_eV": 0.34, "doubt": "Relaxed from its copy nearest the initial structure, the final state lies 0.05 eV higher in this supercell, so the relaxation energy is unsure by at least that difference.", "change_in_a_larger_supercell_eV": 0.24}]}, "(−1/−2)": {"r²SCAN+rVV10's_level_as_percent_of_HSE06's_gap": 81, "G₀W₀'s_level_above_its_valence_band_eV": 2.62, "as_percent_of_its_gap": 79, "steps": [{"from_charge": -2, "to_charge": -1, "G₀W₀'s_level_with_the_atoms_held_eV": 2.23, "r²SCAN+rVV10's_relaxation_energy_eV": 0.39, "change_in_a_larger_supercell_eV": -0.01}]}}}}, "HSE06": {"method": {"name": "HSE06 supercell at one k-point, with the atoms relaxed from where r²SCAN+rVV10 left them after a search in PBEsol, and corrected for its size, with r²SCAN+rVV10's changes of energy in a larger supercell of 96 atoms", "program": "Our DFT code, after the semilocal runs in VASP 6.6.1, with our own scripts for the search, the relaxations and the size correction", "known_error": "As it's run here, against 18 measured levels of s and p elements on a site (13 in Si or Ge), this method was 0.08 eV off on average, or 9% of the gap (36% at worst), and mostly too high, where guessing mid-gap is 32% off. That passed our mark. The tests of the method as it's run here weren't blind: the calculation, and our rules for which values count, were refined after results on those cases had been seen, though nothing was fitted to them."}, "values": {"host_band_gap_eV": 2.75, "stable_charges": [4, 2, 0, -1, -2], "further_charges_may_be_stable": true, "transition_levels": [{"charges": "+4/+2", "above_valence_band_eV": 0.28, "below_conduction_band_eV": 2.47}, {"charges": "+2/0", "above_valence_band_eV": 0.88, "below_conduction_band_eV": 1.88}, {"charges": "0/-1", "above_valence_band_eV": 1.38, "below_conduction_band_eV": 1.37}, {"charges": "-1/-2", "above_valence_band_eV": 2.17, "below_conduction_band_eV": 0.58}], "capture_of_a_carrier": {"charge_before": -1, "captures": "hole", "zero_phonon_line_eV": 1.38, "relaxation_energy_eV": 0.49, "mean_phonon_energy_meV": 25, "huang_rhys_factor": 19.4, "classical_barrier_to_nonradiative_capture_eV": 0.41, "emission_peak_if_radiative_eV": 0.89, "emission_width_at_300_K_eV": 0.39}}, "second_code": {"method": "For a random sample, VASP repeated this study in HSE06 with its own PAW files, from the same structures of r²SCAN's, which it relaxed. It shares the host's gap, the step from the supercell's k-point to the valence-band top, the permittivity and r²SCAN's changes in a larger supercell. It tried only the spins that r²SCAN had, and made no search for a lower state.", "levels_above_valence_band": {"(+4/+2)": {"dft_eV": 0.28, "VASP_eV": 0.3, "difference_as_percent_of_the_gap": 0.5}, "(+2/0)": {"dft_eV": 0.88, "VASP_eV": 0.89, "difference_as_percent_of_the_gap": 0.4}, "(0/−1)": {"dft_eV": 1.38, "VASP_eV": 1.39, "difference_as_percent_of_the_gap": 0.4}, "(−1/−2)": {"dft_eV": 2.17, "VASP_eV": 2.19, "difference_as_percent_of_the_gap": 0.5}}, "formation_energy_from_the_elements_in_mid_gap": {"dft_eV": 4.39, "VASP_eV": 4.39, "difference_as_percent": 0.0}}}, "DD-RSH-CAM": {"method": {"name": "DD-RSH-CAM supercell at one k-point, with the atoms relaxed from where r²SCAN+rVV10 left them after a search in PBEsol, and corrected for its size, with r²SCAN+rVV10's changes of energy in a larger supercell of 96 atoms", "program": "Our DFT code, after the semilocal runs in VASP 6.6.1, with our own scripts for the search, the relaxations and the size correction", "known_error": "As it's run here, against 16 measured levels of s and p elements on a site (13 in Si or Ge), this method was 0.10 eV off on average, or 10% of the gap (42% at worst), and mostly too high, where guessing mid-gap is 31% off. That passed our mark. It gave no value for 2 more. The tests of the method as it's run here weren't blind: the calculation, and our rules for which values count, were refined after results on those cases had been seen, though nothing was fitted to them."}, "values": {"host_band_gap_eV": 3.36, "stable_charges": [4, 2, 0, -1, -2], "further_charges_may_be_stable": true, "transition_levels": [{"charges": "+4/+2", "above_valence_band_eV": 0.6, "below_conduction_band_eV": 2.76}, {"charges": "+2/0", "above_valence_band_eV": 1.16, "below_conduction_band_eV": 2.2}, {"charges": "0/-1", "above_valence_band_eV": 1.72, "below_conduction_band_eV": 1.64}, {"charges": "-1/-2", "above_valence_band_eV": 2.51, "below_conduction_band_eV": 0.84}], "capture_of_a_carrier": {"charge_before": -1, "captures": "hole", "zero_phonon_line_eV": 1.72, "relaxation_energy_eV": 0.48, "mean_phonon_energy_meV": 25, "huang_rhys_factor": 19.2, "classical_barrier_to_nonradiative_capture_eV": 0.79, "emission_peak_if_radiative_eV": 1.23, "emission_width_at_300_K_eV": 0.39}}, "second_code": {"method": "For a random sample, VASP repeated this study in DD-RSH-CAM with its own PAW files, from the same structures of r²SCAN's, which it relaxed. It shares the host's gap, the step from the supercell's k-point to the valence-band top, the permittivity and r²SCAN's changes in a larger supercell. It tried only the spins that r²SCAN had, and made no search for a lower state.", "levels_above_valence_band": {"(+4/+2)": {"dft_eV": 0.6, "VASP_eV": 0.62, "difference_as_percent_of_the_gap": 0.7}, "(+2/0)": {"dft_eV": 1.16, "VASP_eV": 1.14, "difference_as_percent_of_the_gap": -0.6}, "(0/−1)": {"dft_eV": 1.72, "VASP_eV": 1.73, "difference_as_percent_of_the_gap": 0.4}, "(−1/−2)": {"dft_eV": 2.52, "VASP_eV": 2.51, "difference_as_percent_of_the_gap": -0.1}}}}}, "agreement": "The functionals r²SCAN+rVV10, HSE06 and DD-RSH-CAM agree that this defect can turn positive (a donor level) or negative (an acceptor level), and that it is stable at a charge of +4, +2, 0, −1 and −2. A level counts here however deep it is, and needn't dope the crystal. Further charges may be stable in each. Of the levels that can be compared, (+4/+2) differs most: r²SCAN+rVV10, HSE06 and DD-RSH-CAM put it 8%, 10% and 18% of the way up their gaps, and differ by 10% of the gap. These results aren't independent: the hybrids start from r²SCAN+rVV10's structures and spins, or from each other's, and try no other charge, and r²SCAN+rVV10 takes HSE06's band edges.", "formation_energy_from_the_elements_in_mid_gap": {"about": "The guest comes from its element at 0 K, and any atom that it replaces returns to its own, so no compound limits their chemical potentials. The Fermi level is in the middle of HSE06's gap, and each method has its own lowest charge there. The elements have r²SCAN's structures and magnetic orders in each method, but for weak moments and moves worth under 0.05 eV, and any change that r²SCAN found in a larger supercell is added in each. Unless it's noted otherwise, the r²SCAN and rev-vdW-DF2 values are VASP's, shifted by our DFT code's difference from it on single points in r²SCAN. The HSE06 value comes from the same code and supercells as its levels, with no dispersion forces. The rev-vdW-DF2 value comes from single points in VASP on r²SCAN's structures and spins, at each charge within 0.5 eV of the lowest in r²SCAN. HSE06's and rev-vdW-DF2's formation energies haven't been checked against measurements. The charge in mid-gap is 0 in r²SCAN+rVV10, 0 in HSE06, −1 in rev-vdW-DF2.", "r²SCAN+rVV10": {"program": "VASP, shifted towards our DFT code", "charge": 0, "energy_eV": 4.3}, "HSE06": {"program": "our DFT code", "charge": 0, "energy_eV": 4.39, "by_charge_with_fermi_level_at_valence_band_top_eV": {"+4": 2.07, "+2": 2.64, "0": 4.39, "−1": 5.77, "−2": 7.94}}, "rev-vdW-DF2": {"program": "VASP, shifted towards our DFT code", "charge": -1, "energy_eV": 3.89}, "agreement": {"on_the_sign": "they agree", "spread_eV": 0.5, "spread_as_percent_of_the_mean_size": 12}}, "explaining_quantities": {"about": "These are for the first supercell, and the charges that came out stable, except those whose energy is only an estimate. Each functional relaxes from the last one's structure, and stops once it's predicted to gain under 8 meV more (16 in r²SCAN, after its first step), so distances may be a few hundredths of an Å off its own minimum, or still the last one's. One k-point can split bonds that should be equal, by as much as 6% for a soft centre in a narrow gap, and so a splitting of that size doesn't show a real distortion. A guest's move off its site may be false too. Orbitals are Kohn–Sham ones at the supercell's one k-point, which misses the band edges, and count from that functional's own valence-band top with no correction for the cell's charge, so they aren't transition levels. The nearest atoms needn't all be bonded.", "host_band_edges_on_r²SCAN+rVV10's_structure_with_the_mean_potentials_aligned": {"r²SCAN+rVV10": {"valence_band_top_eV": 0.0, "conduction_band_bottom_eV": 2.4}, "HSE06": {"valence_band_top_eV": -0.29, "conduction_band_bottom_eV": 2.46}}, "host_static_permittivity_in_r²SCAN_principal_values": [7.9, 7.9, 7.9], "r²SCAN+rVV10": {"moments_and_shares": "within VASP's atomic spheres", "nearest_atoms_of_the_replaced_atom_Å": {"Mg": [2.78, 2.79, 2.79], "Cd": [2.83]}, "by_charge": {"+4": {"nearest_atoms_Å": {"Te": [2.69, 2.72, 2.74], "Mg": [3.27, 3.35]}, "guest_off_its_site_Å": 2.39, "largest_move_of_a_host_atom_Å": 0.66, "the_cell's_moment_μB": 0, "highest_filled_orbital": {"eV": -0.37, "percent_on_the_guest": 3}, "lowest_empty_orbital": {"eV": 1.54, "percent_on_the_guest": 35}}, "+2": {"nearest_atoms_Å": {"Cd": [2.47], "Te": [2.68, 2.69], "Mg": [2.83]}, "guest_off_its_site_Å": 2.33, "largest_move_of_a_host_atom_Å": 1.2, "the_cell's_moment_μB": 0, "highest_filled_orbital": {"eV": 0.1, "percent_on_the_guest": 22}, "lowest_empty_orbital": {"eV": 2.21, "percent_on_the_guest": 28}}, "0": {"no_atom_moved_in_this_functional": true, "nearest_atoms_Å": {"Cd": [2.56], "Mg": [2.71, 2.72, 2.8]}, "guest_off_its_site_Å": 0.11, "largest_move_of_a_host_atom_Å": 0.33, "the_cell's_moment_μB": 2, "moment_on_the_guest_μB": 0.41, "highest_filled_orbital": {"eV": 0.25, "percent_on_the_guest": 31}, "lowest_empty_orbital": {"eV": 1.21, "percent_on_the_guest": 45}}, "-1": {"no_atom_moved_in_this_functional": true, "nearest_atoms_Å": {"Cd": [2.52], "Mg": [2.55, 2.63, 2.63]}, "guest_off_its_site_Å": 0.18, "largest_move_of_a_host_atom_Å": 0.34, "the_cell's_moment_μB": 1, "moment_on_the_guest_μB": 0.21, "highest_filled_orbital": {"eV": 0.76, "percent_on_the_guest": 42}, "lowest_empty_orbital": {"eV": 1.76, "percent_on_the_guest": 46}}, "-2": {"no_atom_moved_in_this_functional": true, "nearest_atoms_Å": {"Cd": [2.49], "Mg": [2.5, 2.5, 2.51]}, "guest_off_its_site_Å": 0.18, "largest_move_of_a_host_atom_Å": 0.53, "the_cell's_moment_μB": 0, "highest_filled_orbital": {"eV": 1.31, "percent_on_the_guest": 45}, "lowest_empty_orbital": {"eV": 3.27, "percent_on_the_guest": 0}}}}, "HSE06": {"moments_and_shares": "Hirshfeld's and Voronoi's, in our DFT code", "nearest_atoms_of_the_replaced_atom_Å": {"Mg": [2.78, 2.79, 2.79], "Cd": [2.83]}, "by_charge": {"+4": {"nearest_atoms_Å": {"Te": [2.65, 2.68, 2.7], "Mg": [3.27]}, "guest_off_its_site_Å": 2.41, "largest_move_of_a_host_atom_Å": 0.67, "the_cell's_moment_μB": 0, "highest_filled_orbital": {"eV": -0.35, "percent_on_the_guest": 12}, "lowest_empty_orbital": {"eV": 2.07, "percent_on_the_guest": 26}}, "+2": {"nearest_atoms_Å": {"Cd": [2.48], "Te": [2.67, 2.68], "Mg": [2.84]}, "guest_off_its_site_Å": 2.33, "largest_move_of_a_host_atom_Å": 1.21, "the_cell's_moment_μB": 0, "highest_filled_orbital": {"eV": 0.12, "percent_on_the_guest": 25}, "lowest_empty_orbital": {"eV": 2.71, "percent_on_the_guest": 20}}, "0": {"nearest_atoms_Å": {"Cd": [2.58], "Mg": [2.72, 2.73, 2.82]}, "guest_off_its_site_Å": 0.1, "largest_move_of_a_host_atom_Å": 0.32, "the_cell's_moment_μB": 2, "moment_on_the_guest_μB": 1.11, "highest_filled_orbital": {"eV": 0.32, "percent_on_the_guest": 37}, "lowest_empty_orbital": {"eV": 1.69, "percent_on_the_guest": 46}}, "-1": {"no_atom_moved_in_this_functional": true, "nearest_atoms_Å": {"Cd": [2.52], "Mg": [2.55, 2.63, 2.63]}, "guest_off_its_site_Å": 0.18, "largest_move_of_a_host_atom_Å": 0.34, "the_cell's_moment_μB": 1, "moment_on_the_guest_μB": 0.55, "highest_filled_orbital": {"eV": 0.76, "percent_on_the_guest": 41}, "lowest_empty_orbital": {"eV": 2.15, "percent_on_the_guest": 44}}, "-2": {"nearest_atoms_Å": {"Cd": [2.49], "Mg": [2.5, 2.5, 2.5]}, "guest_off_its_site_Å": 0.18, "largest_move_of_a_host_atom_Å": 0.53, "the_cell's_moment_μB": 0, "highest_filled_orbital": {"eV": 1.29, "percent_on_the_guest": 42}, "lowest_empty_orbital": {"eV": 3.73, "percent_on_the_guest": 1}}}}, "DD-RSH-CAM": {"moments_and_shares": "Hirshfeld's and Voronoi's, in our DFT code", "nearest_atoms_of_the_replaced_atom_Å": {"Mg": [2.78, 2.78, 2.78], "Cd": [2.84]}, "by_charge": {"+4": {"nearest_atoms_Å": {"Te": [2.64, 2.67, 2.69], "Mg": [3.27]}, "guest_off_its_site_Å": 2.39, "largest_move_of_a_host_atom_Å": 0.67, "the_cell's_moment_μB": 0, "highest_filled_orbital": {"eV": -0.35, "percent_on_the_guest": 13}, "lowest_empty_orbital": {"eV": 2.59, "percent_on_the_guest": 26}}, "+2": {"nearest_atoms_Å": {"Cd": [2.49], "Te": [2.66, 2.67], "Mg": [2.84]}, "guest_off_its_site_Å": 2.34, "largest_move_of_a_host_atom_Å": 1.22, "the_cell's_moment_μB": 0, "highest_filled_orbital": {"eV": 0.19, "percent_on_the_guest": 26}, "lowest_empty_orbital": {"eV": 3.26, "percent_on_the_guest": 20}}, "0": {"nearest_atoms_Å": {"Cd": [2.6], "Mg": [2.73, 2.73, 2.82]}, "guest_off_its_site_Å": 0.1, "largest_move_of_a_host_atom_Å": 0.32, "the_cell's_moment_μB": 2, "moment_on_the_guest_μB": 1.13, "highest_filled_orbital": {"eV": 0.4, "percent_on_the_guest": 39}, "lowest_empty_orbital": {"eV": 2.25, "percent_on_the_guest": 46}}, "-1": {"nearest_atoms_Å": {"Cd": [2.54], "Mg": [2.56, 2.64, 2.64]}, "guest_off_its_site_Å": 0.17, "largest_move_of_a_host_atom_Å": 0.33, "the_cell's_moment_μB": 1, "moment_on_the_guest_μB": 0.56, "highest_filled_orbital": {"eV": 0.86, "percent_on_the_guest": 41}, "lowest_empty_orbital": {"eV": 2.72, "percent_on_the_guest": 44}}, "-2": {"nearest_atoms_Å": {"Mg": [2.5, 2.5, 2.51], "Cd": [2.5]}, "guest_off_its_site_Å": 0.18, "largest_move_of_a_host_atom_Å": 0.52, "the_cell's_moment_μB": 0, "highest_filled_orbital": {"eV": 1.37, "percent_on_the_guest": 42}, "lowest_empty_orbital": {"eV": 4.37, "percent_on_the_guest": 1}}}}}, "structure": {"host": {"relaxed_in": "r²SCAN+rVV10", "relaxed_by": "our DFT code", "cell": {"a": 6.458}, "sites": [["Mg", "3c", 0, 0.5, 0.5], ["Cd", "1a", 0, 0, 0], ["Te", "4e", 0.2529, 0.2529, 0.2529]], "starting_structure": "an ordered model of a disordered alloy, made by putting other elements into a structure from the Materials Project or the Crystallography Open Database and relaxing it with the learned potential PET-OMat"}, "defect_in_r²SCAN+rVV10": {"supercell_vectors_Å": [[6.458, -6.458, 6.458], [6.458, -6.458, -6.458], [6.458, 12.917, 0.0]], "the_16_nearest_atoms_from_the_guest_by_charge_Å": {"+4": [["Te", -1.33, 1.68, 1.63], ["Te", 1.65, 1.81, -1.19], ["Te", 1.71, -1.16, 1.8], ["Mg", 0.33, -3.21, 0.52], ["Mg", 0.36, 0.54, -3.29], ["Mg", 3.61, 0.32, 0.28], ["Mg", 0.11, 0.28, 3.67], ["Mg", 0.1, 3.73, 0.26], ["Mg", -3.67, 0.61, 0.59], ["Cd", 3.09, -2.67, -2.67], ["Te", 1.67, -4.63, -1.38], ["Te", -1.59, -4.52, 1.87], ["Te", 1.67, -1.4, -4.67], ["Te", -1.59, 1.9, -4.61], ["Cd", -2.97, 3.37, -2.72], ["Te", 5.06, -1.32, -1.36]], "+2": [["Cd", 1.7, -1.28, -1.25], ["Te", -1.13, -2.37, 0.57], ["Te", -1.09, 0.58, -2.39], ["Mg", 0.11, 2.01, 1.99], ["Mg", -2.86, 2.27, -1.0], ["Mg", -2.89, -1.01, 2.31], ["Te", -1.1, 0.42, 3.88], ["Te", -1.06, 3.91, 0.37], ["Te", -4.37, 0.57, 0.56], ["Mg", 0.56, 2.12, -4.14], ["Mg", 0.44, -4.16, 2.14], ["Te", 2.56, -3.04, -3.03], ["Te", 2.08, -2.61, 3.76], ["Mg", -2.68, -4.12, -1.08], ["Mg", -2.71, -1.04, -4.15], ["Mg", 4.2, 2.58, -1.38]], "0": [["Cd", -1.73, -1.34, -1.34], ["Mg", 1.69, 1.58, -1.41], ["Mg", 1.68, -1.43, 1.59], ["Mg", -1.7, 1.57, 1.58], ["Te", -0.11, -3.08, -3.08], ["Te", 0.04, 3.16, -3.09], ["Te", 0.0, -3.08, 3.17], ["Te", -0.01, 3.16, 3.18], ["Te", 3.19, 0.03, -3.18], ["Te", 3.21, -3.2, 0.08], ["Te", 3.25, 3.28, 0.12], ["Te", -3.34, 0.1, -3.2], ["Te", -3.34, -3.2, 0.08], ["Te", 3.25, 0.08, 3.3], ["Te", -3.33, 3.25, 0.07], ["Te", -3.32, 0.08, 3.27]], "-1": [["Cd", -1.32, -1.55, -1.49], ["Mg", -1.49, 1.49, 1.44], ["Mg", 1.76, -1.5, 1.25], ["Mg", 1.77, 1.29, -1.47], ["Te", 0.2, 2.97, -3.22], ["Te", 0.15, 3.1, 3.11], ["Te", 0.2, -3.23, 2.98], ["Te", -3.16, -0.05, 3.12], ["Te", -3.2, 3.13, -0.07], ["Te", -3.12, -0.12, -3.31], ["Te", 3.36, -0.1, 3.11], ["Te", 3.36, 3.11, -0.06], ["Te", -3.14, -3.35, -0.11], ["Te", 0.06, -3.34, -3.32], ["Te", 3.33, -0.1, -3.33], ["Te", 3.36, -3.37, -0.07]], "-2": [["Cd", -1.41, -1.44, -1.46], ["Mg", -1.61, 1.36, 1.35], ["Mg", 1.35, -1.62, 1.36], ["Mg", 1.33, 1.35, -1.64], ["Te", 3.08, 3.08, -0.16], ["Te", 3.09, -0.14, 3.09], ["Te", -0.14, 3.1, 3.09], ["Te", 3.08, -3.36, -0.08], ["Te", -3.38, 3.08, -0.08], ["Te", -3.38, -0.07, 3.09], ["Te", 3.08, -0.07, -3.4], ["Te", -0.07, -3.4, 3.09], ["Te", -0.07, 3.08, -3.41], ["Te", -3.34, -3.34, -0.17], ["Te", -3.33, -0.17, -3.36], ["Te", -0.15, -3.34, -3.37]]}}}, "notes": {"on all the methods": ["Charges from +4 to −2 were calculated, in a supercell of 48 atoms whose images lie 11.2 Å apart. There, at one mean-value k-point, away from Γ, VASP relaxed 100 defect structures with PBEsol, and then, with r²SCAN+rVV10, the best at each charge that the defect held. A relaxation stops, often at its first step in the second functional, once it is predicted to gain under 4 meV more in the first or 8 meV in the second (16 after its first step), and that gain is counted. One that runs out of steps may have up to 50 meV left. The size correction (after Kumagai and Oba) uses a static permittivity of 7.9. Of the structures in PBEsol, 52 began from random distortions, at charges of +4, +3, +2, +1, 0, −1 and −2. Where PBEsol left other forms near the best there, the lowest few were relaxed in r²SCAN+rVV10 too. Last, 13 in PBEsol began from the best structure of a nearby charge. That stage found no clearly lower state that is counted. Since the first supercell's size can decide between close structures, two more of them, at a charge of +4, were relaxed in r²SCAN+rVV10 in a larger one too. No clearly lower state came of that.", "No charge more positive than +4 was calculated, though it may reach one, so a level may be missing, and the formation energy too high.", "At a charge of +2 and +4 it has moved so far that it is really an interstitial beside a vacancy.", "Only the nearest neighbours are listed, so longer bonds may be left out.", "Every value leaves out spin–orbit coupling, which in r²SCAN+rVV10 narrows the host's gap by 0.26 eV (11%).", "The host was relaxed with its symmetry kept. On a coarser k-mesh that both codes took, VASP's gap with the supercell's PAW files differs from our DFT code's in HSE06 by −0.081 eV (−3.0%), and in DD-RSH-CAM by −0.085 eV (−2.5%). The conduction-band bottom is set by our DFT code's gap, so depths below it from VASP's cells would change by as much against VASP's own.", "DD-RSH-CAM's share of exact exchange comes from the electronic permittivity in r²SCAN, and wasn't made self-consistent. Fitted to the screening in the random-phase approximation on r²SCAN's bands, its inverse range is 1.11 Å⁻¹.", "The search can still miss a lower structure. In 91 settled defects of a random sample, twelve further random starting structures at each charge that they held lowered the least energy at some Fermi level by over 0.1 eV in 11, in r²SCAN's first supercell. The median of those falls was 0.4 eV (17% of the gap), and the largest 1.9 eV. Counting unstable charges too, 27 of 424 states fell by over 0.1 eV. This record's values include no such further random structures.", "To scale any error here, 0.1 eV is 3.6% of this crystal's gap in HSE06. The tests and other runs of ours that the methods' notes cite mostly used earlier builds of the programs."], "on r²SCAN+rVV10": ["Aligned by the mean electrostatic potential, HSE06's valence-band top lies 0.29 eV below r²SCAN+rVV10's, and its conduction-band bottom 0.06 eV above r²SCAN+rVV10's, whose gap is 2.40 eV with the supercell's settings. Unless it is said below, a deep level stays put while those edges move, so its depth changes by that edge's shift.", "With r²SCAN+rVV10, VASP also relaxed the states that are stable or nearly so in a larger supercell, of 96 atoms whose images lie 15.8 Å apart, and corrected them likewise. That changed their energies by −0.14 eV at +4, −0.21 eV at +3, +0.02 eV at +2, −0.02 eV at +1, −0.01 eV at 0, 0.00 eV at −1 and 0.00 eV at −2. The results include those changes, while the structures and the relaxation that follows a capture are the first cell's. Any other charge takes the change of the nearest one that was repeated. Counting from the valence-band top, the first cell alone gave (+4/+2) at 0.13 eV; (+2/0) at 0.78 eV; (0/−1) at 1.38 eV; (−1/−2) at 2.24 eV.", "The level (+4/+2) takes more than one electron at once (negative U), and there the charge +3 lies 0.16 eV higher. The level (+2/0) takes more than one electron at once (negative U), and there the charge +1 lies 0.16 eV higher.", "At a charge of −2, it has 1 Cd at 2.49 Å and 3 Mg at 2.50 Å, where Te had 3 Mg at 2.79 Å and 1 Cd at 2.83 Å. At a charge of −1, with one unpaired electron and 57% of the atoms' spin on one Si, it has 1 Cd at 2.52 Å and 3 Mg at 2.55 to 2.63 Å, where Te had 3 Mg at 2.79 Å and 1 Cd at 2.83 Å. At a charge of 0, with two unpaired electrons and 56% of the atoms' spin on one Si, it has 1 Cd at 2.56 Å and 3 Mg at 2.71 to 2.80 Å, where Te had 3 Mg at 2.79 Å and 1 Cd at 2.83 Å. At a charge of +2, it has 1 Cd at 2.47 Å, 2 Te at 2.69 Å and 1 Mg at 2.83 Å, where Te had 3 Mg at 2.79 Å and 1 Cd at 2.83 Å (of which 2 Mg are now 5.13 Å away), and lies 2.3 Å off the site, and one Cd atom has moved 1.2 Å off its site. At a charge of +4, it has 3 Te at 2.69 to 2.74 Å and 1 Mg at 3.27 Å, where Te had 3 Mg at 2.79 Å and 1 Cd at 2.83 Å (of which 2 Mg are now 3.35 to 3.77 Å away and 1 Cd is now 5.86 Å away), and lies 2.4 Å off the site.", "These energies put the crystal 1 meV per atom above its competing phases of other formulas, which is within the functional's error, so it is taken as level with them, which narrows the chemical potentials' range or fixes them.", "At a charge of −1 the defect can capture a hole from the valence-band top, which frees 1.40 eV. The atoms then move, by 4.9 amu^½ Å in mass-weighted distance, and give 0.44 eV to phonons, so the emission peaks at 0.96 eV. Of that relaxation, 0.09 eV is the correction for the cell's size, mostly for the ions' polarisation beyond it. The motion and its forces are only those within the cell. By the forces that set off that motion, the phonons' mean energy is 25 meV, and so the Huang–Rhys factor is 18. That makes the band 0.25 eV wide at half its height in the cold, and 0.37 eV at 300 K. The two states' parabolas cross 0.52 eV up, which is the classical barrier to capture without light. Any error in HSE06's gap passes into these energies. Stiff modes rule the phonons' mean energy, so the Huang–Rhys factor is a lower bound. In our tests of an earlier version of this method in GaN, emission peaks were 0.15 to 0.9 eV too low, or 4 to 26% of its gap.", "That near the valence-band top, and at so high a charge, (+4/+2) may not lie in the gap at all, given the error of the correction for the cell's size.", "The size correction reaches 2.4 eV in the first supercell, so the energy at a charge of +4 is less sure. The level (+4/+2) lies inside r²SCAN's own valence band, and would leave the gap if it moved with that edge to HSE06's. HSE06 often makes so wide a gap too narrow, by a few tenths of an eV or, in the widest, by over 2 eV, so levels may lie further from one edge or both than is given, and one just inside the true gap may be missed. The edges' error also passes into the formation energies of charged states, and of those with a shallow or localised carrier.", "The chemical potentials rest on energies at 0 K in r²SCAN+rVV10, by our DFT code, of the elements, the host and any competing phases, each relaxed within its symmetry and searched for lower magnetic states in small cells. Those phases were picked from lists of known and predicted crystals by earlier calculations and learned potentials' estimates, so one may have been missed. Unmeasured cells that seem to be only the host with a little of the guest weren't counted."], "on HSE06": ["Our DFT code then relaxed the perfect cell and eight of the defect's structures in HSE06, on the same lattice but without dispersion forces. The perfect cell's atoms hardly moved. The valence-band top and the gap of 2.75 eV are HSE06's by our DFT code for the crystal's own cell, whose atoms were relaxed likewise, but on a k-mesh and with its symmetry kept. That hardly changed the gap.", "At each structure's end our DFT code searched for a lower electronic state, with the net spin free. The atoms were held in that search, so it can miss a state that is lower only once they have moved. For the states that count it found none more than 0.03 eV lower.", "With r²SCAN+rVV10, VASP also relaxed the states that are stable or nearly so in a larger supercell, of 96 atoms whose images lie 15.8 Å apart, and corrected them likewise. That changed their energies by −0.14 eV at +4, −0.21 eV at +3, +0.02 eV at +2, −0.02 eV at +1, −0.01 eV at 0, 0.00 eV at −1 and 0.00 eV at −2. HSE06 wasn't run in that cell, and its energies at those charges are given the same changes. Any other charge takes the change of the nearest one that was repeated.", "As the Fermi level rises through the gap, the defect's charge goes from +4 to +2, then 0, then −1, then −2. (+4/+2) lies 0.28 eV above the valence-band top and 2.47 eV below the conduction-band bottom. It takes more than one electron at once (negative U), and there the charge +3 lies 0.12 eV higher. (+2/0) lies 0.88 eV above the valence-band top and 1.88 eV below the conduction-band bottom. It takes more than one electron at once (negative U), and there the charge +1 lies 0.24 eV higher. (0/−1) lies 1.38 eV above the valence-band top and 1.37 eV below the conduction-band bottom. (−1/−2) lies 2.17 eV above the valence-band top and 0.58 eV below the conduction-band bottom.", "Counting from the valence-band top, the study from r²SCAN+rVV10's energies, in the same gap, has (+4/+2) at 0.22 eV; (+2/0) at 0.76 eV; (0/−1) at 1.40 eV; (−1/−2) at 2.23 eV.", "At a charge of −2, it has 1 Cd at 2.49 Å and 3 Mg at 2.50 Å, where Te had 3 Mg at 2.79 Å and 1 Cd at 2.83 Å. At a charge of −1, with one unpaired electron and 55% of the atoms' spin on one Si, it has 1 Cd at 2.52 Å and 3 Mg at 2.55 to 2.63 Å, where Te had 3 Mg at 2.79 Å and 1 Cd at 2.83 Å. At a charge of 0, with two unpaired electrons and 56% of the atoms' spin on one Si, it has 1 Cd at 2.58 Å and 3 Mg at 2.72 to 2.82 Å, where Te had 3 Mg at 2.79 Å and 1 Cd at 2.83 Å. At a charge of +2, it has 1 Cd at 2.48 Å, 2 Te at 2.67 Å and 1 Mg at 2.84 Å, where Te had 3 Mg at 2.79 Å and 1 Cd at 2.83 Å (of which 2 Mg are now 5.14 Å away), and lies 2.3 Å off the site, and one Cd atom has moved 1.2 Å off its site. At a charge of +4, it has 3 Te at 2.65 to 2.70 Å, where Te had 3 Mg at 2.79 Å and 1 Cd at 2.83 Å (of which 3 Mg are now 3.27 to 3.79 Å away and 1 Cd is now 5.88 Å away), and lies 2.4 Å off the site.", "The defect's own relaxation in HSE06 gained 0.02 eV at +4, 0.06 eV at +3, 0.01 eV at +2, 0.03 eV at +1, 0.01 eV at 0, 0.00 eV at −1 and 0.00 eV at −2.", "At a charge of −1 the defect can capture a hole from the valence-band top, which frees 1.38 eV. The atoms then move, by 5.0 amu^½ Å in mass-weighted distance, and give 0.49 eV to phonons, so the emission peaks at 0.89 eV. Of that relaxation, 0.09 eV is the correction for the cell's size, mostly for the ions' polarisation beyond it. The motion and its forces are only those within the cell. By the forces that set off that motion, the phonons' mean energy is 25 meV, and so the Huang–Rhys factor is 19. That makes the band 0.26 eV wide at half its height in the cold, and 0.39 eV at 300 K. The two states' parabolas cross 0.41 eV up, which is the classical barrier to capture without light. Any error in HSE06's gap passes into these energies. Stiff modes rule the phonons' mean energy, so the Huang–Rhys factor is a lower bound. This hybrid's light, as it's calculated here, wasn't checked against measurement.", "That near the valence-band top, and at so high a charge, (+4/+2) may not lie in the gap at all, given the error of the correction for the cell's size.", "HSE06 often makes so wide a gap too narrow, by a few tenths of an eV or, in the widest, by over 2 eV, so levels may lie further from one edge or both than is given, and one just inside the true gap may be missed."], "on DD-RSH-CAM": ["Our DFT code then relaxed the perfect cell and eight of the defect's structures in DD-RSH-CAM, on the same lattice but without dispersion forces. The perfect cell's atoms moved by up to 0.01 Å, which gained 0.00 eV, and the defect's structures were given the same moves beforehand. The valence-band top and the gap of 3.36 eV are DD-RSH-CAM's by our DFT code for the crystal's own cell, whose atoms were relaxed likewise, but on a k-mesh and with its symmetry kept. That narrowed the gap by 0.01 eV. DD-RSH-CAM's share of exact exchange falls from 100% at short range to 18% at long range, which is the inverse of the crystal's electronic permittivity, and is half way between at 0.4 Å.", "At each structure's end our DFT code searched for a lower electronic state, with the net spin free. The atoms were held in that search, so it can miss a state that is lower only once they have moved. For the states that count it found none more than 0.03 eV lower.", "With r²SCAN+rVV10, VASP also relaxed the states that are stable or nearly so in a larger supercell, of 96 atoms whose images lie 15.8 Å apart, and corrected them likewise. That changed their energies by −0.14 eV at +4, −0.21 eV at +3, +0.02 eV at +2, −0.02 eV at +1, −0.01 eV at 0, 0.00 eV at −1 and 0.00 eV at −2. DD-RSH-CAM wasn't run in that cell, and its energies at those charges are given the same changes. Any other charge takes the change of the nearest one that was repeated.", "As the Fermi level rises through the gap, the defect's charge goes from +4 to +2, then 0, then −1, then −2. (+4/+2) lies 0.60 eV above the valence-band top and 2.76 eV below the conduction-band bottom. It takes more than one electron at once (negative U), and there the charge +3 lies 0.11 eV higher. (+2/0) lies 1.16 eV above the valence-band top and 2.20 eV below the conduction-band bottom. It takes more than one electron at once (negative U), and there the charge +1 lies 0.18 eV higher. (0/−1) lies 1.72 eV above the valence-band top and 1.64 eV below the conduction-band bottom. (−1/−2) lies 2.51 eV above the valence-band top and 0.84 eV below the conduction-band bottom.", "Counting from the valence-band top, the study from r²SCAN+rVV10's energies, in HSE06's gap of 2.8 eV, has (+4/+2) at 0.22 eV; (+2/0) at 0.76 eV; (0/−1) at 1.40 eV; (−1/−2) at 2.23 eV. That puts (+4/+2) 2.54 eV, (+2/0) 1.99 eV, (0/−1) 1.35 eV and (−1/−2) 0.52 eV below HSE06's conduction-band bottom.", "At a charge of −2, it has 3 Mg at 2.50 Å and 1 Cd at 2.50 Å, where Te had 3 Mg at 2.78 Å and 1 Cd at 2.84 Å. At a charge of −1, with one unpaired electron and 55% of the atoms' spin on one Si, it has 1 Cd at 2.54 Å and 3 Mg at 2.56 to 2.64 Å, where Te had 3 Mg at 2.78 Å and 1 Cd at 2.84 Å. At a charge of 0, with two unpaired electrons and 56% of the atoms' spin on one Si, it has 1 Cd at 2.60 Å and 3 Mg at 2.73 to 2.82 Å, where Te had 3 Mg at 2.78 Å and 1 Cd at 2.84 Å. At a charge of +2, it has 1 Cd at 2.49 Å, 2 Te at 2.67 Å and 1 Mg at 2.84 Å, where Te had 3 Mg at 2.78 Å and 1 Cd at 2.84 Å (of which 2 Mg are now 5.15 Å away), and lies 2.3 Å off the site, and one Cd atom has moved 1.2 Å off its site. At a charge of +4, it has 3 Te at 2.64 to 2.69 Å, where Te had 3 Mg at 2.78 Å and 1 Cd at 2.84 Å (of which 3 Mg are now 3.27 to 3.79 Å away and 1 Cd is now 5.86 Å away), and lies 2.4 Å off the site.", "The defect's own relaxation in DD-RSH-CAM gained 0.02 eV at +4, 0.07 eV at +3, 0.01 eV at +2, 0.04 eV at +1, 0.01 eV at 0, 0.00 eV at −1 and 0.01 eV at −2.", "At a charge of −1 the defect can capture a hole from the valence-band top, which frees 1.72 eV. The atoms then move, by 4.8 amu^½ Å in mass-weighted distance, and give 0.48 eV to phonons, so the emission peaks at 1.23 eV. Of that relaxation, 0.09 eV is the correction for the cell's size, mostly for the ions' polarisation beyond it. The motion and its forces are only those within the cell. By the forces that set off that motion, the phonons' mean energy is 25 meV, and so the Huang–Rhys factor is 19. That makes the band 0.26 eV wide at half its height in the cold, and 0.39 eV at 300 K. The two states' parabolas cross 0.79 eV up, which is the classical barrier to capture without light. Any error in DD-RSH-CAM's gap passes into these energies. Stiff modes rule the phonons' mean energy, so the Huang–Rhys factor is a lower bound. This hybrid's light, as it's calculated here, wasn't checked against measurement."]}, "run_times": ["HSE06 single point, with a search for lower states, in our DFT code, 2 runs (48 atoms): 160 to 441 s each on 8 vCPUs (AMD EPYC).", "HSE06 relaxation, with a search for lower states, in our DFT code, 9 runs (48 atoms): 78 to 1,520 s each on 8 vCPUs (AMD EPYC, Intel Xeon).", "HSE06 band edges of the host in our DFT code (8 atoms): 6 s on 16 vCPUs (AMD EPYC).", "HSE06 relaxation of the host's own cell in our DFT code (8 atoms): 12 s on 8 vCPUs (Intel Xeon).", "HSE06 band edges of the host in our DFT code (8 atoms): 13 s on 8 vCPUs (Intel Xeon).", "DD-RSH-CAM single point, with a search for lower states, in our DFT code, 2 runs (48 atoms): 216 to 1,108 s each on 8 vCPUs (AMD EPYC, Intel Xeon).", "DD-RSH-CAM relaxation, with a search for lower states, in our DFT code, 9 runs (48 atoms): 153 to 2,540 s each on 8 vCPUs (AMD EPYC, Intel Xeon).", "DD-RSH-CAM band edges of the host in our DFT code (8 atoms): 9 s on 16 vCPUs (AMD EPYC).", "DD-RSH-CAM relaxation of the host's own cell in our DFT code (8 atoms): 51 s on 8 vCPUs (Intel Xeon).", "DD-RSH-CAM band edges of the host in our DFT code (8 atoms): 52 s on 8 vCPUs (Intel Xeon).", "HSE06 single point of a reference in our DFT code, 2 runs (2 to 3 atoms): 7 to 22 s each on 8 vCPUs (AMD EPYC).", "r²SCAN+rVV10 single point, with a search for lower states, in our DFT code, 6 runs (48 atoms): 66 to 119 s each on 8 vCPUs (AMD EPYC, Intel Xeon).", "r²SCAN+rVV10 single point of a reference in our DFT code, 2 runs (2 to 3 atoms): 3 to 12 s each on 8 vCPUs (AMD EPYC).", "G₀W₀ of the host in our DFT code (8 atoms): 9 s on 16 vCPUs (AMD EPYC).", "G₀W₀ of a doped supercell in our DFT code, 3 runs (48 atoms): 76 to 168 s each on 16 vCPUs (AMD EPYC, Intel Xeon)."]}